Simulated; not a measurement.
{"formula": "SrInGe", "space_group": "P6_3/mmc", "property": "plasma frequency and Fermi velocity", "method": {"name": "r²SCAN", "program": "The DFT code and BoltzTraP2 26.3.1", "known_error": "In our tests on 28 metals, its plasma frequencies missed the measured ones by 13% in the median and were mostly too high, most of all in the magnets Fe and FeSn, at 1.7 and 2.6 times the measured."}, "notes": ["BoltzTraP2 interpolated the bands from 2400 irreducible k-points. The sums over the Fermi surface are at 300 K, without spin–orbit coupling. The plasma frequency is Drude's, unscreened. All electrons are taken to have one mean free path λ, which isn't calculated. Correlations that make electrons heavier are left out."], "caution": "The crystal's structure or ground state is in some doubt; see the notes after the results.", "structure": {"cell": {"a": 4.538, "c": 18.973}, "sites": [["Sr", "2a", 0, 0, 0], ["Sr", "2b", 0, 0, 0.25], ["In", "4f", "1/3", "2/3", 0.1461], ["Ge", "4f", "1/3", "2/3", 0.6054]], "relaxed_in": "r²SCAN", "starting_structure": "a calculated one from the Alexandria database"}, "values": {"plasma_frequency_eV": 2.13, "rms_fermi_velocity_1e5_m_per_s": 4.28, "resistivity_times_mean_free_path_1e-16_ohm_m2": 51.6, "lowest_plasma_frequency_eV": 1.73, "highest_plasma_frequency_eV": 2.77, "resistivity_times_mean_free_path_along_best_axis_1e-16_ohm_m2": 31.8, "resistivity_times_mean_free_path_along_worst_axis_1e-16_ohm_m2": 75.0}, "ground_state": {"method": "r²SCAN", "program": "dft", "energy_above_hull_meV_per_atom": 15, "magnetic_order": "none"}, "notes_on_the_results": {"notes": ["The plasma frequency is 1.73 eV in the ab plane and 2.77 along c, with a root mean square of 2.13. On their own k-mesh, these sums have 0.27 states per eV and atom at the Fermi level.", "The resistivity times λ is 75.0 × 10⁻¹⁶ Ω m² in the ab plane and 31.8 along c, with a harmonic mean of 51.6.", "The remaining notes are on the crystal's structure and ground state.", "Learned potentials relaxed some other structures of this formula and put them higher, and DFT didn't calculate them, so one may still be lower."]}, "run_times": {"this_property": ["r²SCAN single point with band energies (12 atoms, 243 k-points, bands at 28 k-points): 18 s on 4 vCPUs (AMD EPYC).", "r²SCAN single point with band energies, 10 runs (12 atoms, 243 k-points): from 16 s (bands at 81 k-points) to 94 s (bands at 2,400 k-points) on 16 vCPUs (AMD EPYC), summing to 4.9 min.", "BoltzTraP2, band interpolation and Boltzmann transport, 6 runs (12 atoms, 4 bands): from 3 s (28 irreducible k-points) to 58 s (2,400 irreducible k-points) on 4 vCPUs (AMD EPYC), summing to 79 s.", "Together these used 85 vCPU-minutes."]}}